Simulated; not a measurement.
{"formula": "CaPt2", "space_group": "P6_3/mmc", "property": "plasma frequency and Fermi velocity", "method": {"name": "r²SCAN", "program": "The DFT code and BoltzTraP2 26.3.1", "known_error": "In our tests on 28 metals, its plasma frequencies missed the measured ones by 13% in the median and were mostly too high, most of all in the magnets Fe and FeSn, at 1.7 and 2.6 times the measured."}, "notes": ["BoltzTraP2 interpolated the bands from 198 irreducible k-points. The sums over the Fermi surface are at 300 K, without spin–orbit coupling. The plasma frequency is Drude's, unscreened. All electrons are taken to have one mean free path λ, which isn't calculated. Correlations that make electrons heavier are left out.", "The remaining notes are on the crystal's structure and ground state.", "A real form can lie above another if it is made at high pressure or temperature. DFT can also misrank two forms, as r²SCAN puts rutile above anatase, and hcp Co above bcc."], "structure": {"cell": {"a": 5.396, "c": 8.921}, "sites": [["Ca", "4f", "1/3", "2/3", 0.0651], ["Pt", "2a", 0, 0, 0], ["Pt", "6h", 0.8312, 0.6624, 0.25]], "relaxed_in": "r²SCAN", "starting_structure": "a calculated one from the Materials Project"}, "values": {"plasma_frequency_eV": 3.06, "rms_fermi_velocity_1e5_m_per_s": 3.73, "resistivity_times_mean_free_path_1e-16_ohm_m2": 21.7, "lowest_plasma_frequency_eV": 2.51, "highest_plasma_frequency_eV": 3.3, "resistivity_times_mean_free_path_along_best_axis_1e-16_ohm_m2": 20.2, "resistivity_times_mean_free_path_along_worst_axis_1e-16_ohm_m2": 25.7}, "ground_state": {"method": "r²SCAN", "program": "dft", "energy_above_hull_meV_per_atom": 62, "magnetic_order": "none"}, "notes_on_the_results": {"notes": ["The plasma frequency is 3.30 eV in the ab plane and 2.51 along c, with a root mean square of 3.06. On their own k-mesh, these sums have 0.48 states per eV and atom at the Fermi level.", "The resistivity times λ is 20.2 × 10⁻¹⁶ Ω m² in the ab plane and 25.7 along c, with a harmonic mean of 21.7.", "The remaining notes are on the crystal's structure and ground state.", "The crystal lies 62 meV per atom above another structure of this formula, one from the Materials Project in space group Fd-3m."]}, "run_times": {"this_property": ["r²SCAN single point with band energies (12 atoms, 320 k-points, bands at 48 k-points): 23 s on 4 vCPUs (AMD EPYC).", "r²SCAN single point with band energies, 4 runs (12 atoms, 320 k-points): from 12 s (bands at 95 k-points) to 28 s (bands at 320 k-points) on 16 vCPUs (AMD EPYC), summing to 77 s.", "BoltzTraP2, band interpolation and Boltzmann transport, 3 runs (12 atoms, 7 bands): from 4 s (48 irreducible k-points) to 5 s (198 irreducible k-points) on 4 vCPUs (AMD EPYC), summing to 14 s.", "Together these used 23 vCPU-minutes."]}}